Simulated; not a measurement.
{"formula": "BaBe2Si2O7", "space_group": "Pmn2_1", "property": "second-order optical susceptibility", "method": {"name": "r²SCAN perturbation theory to third order, for the electrons at low frequency with the ions held", "program": "The DFT code, with our own scripts for the figures over directions", "known_error": "In our tests on 17 crystals with gaps over 1.5 eV in r²SCAN, a main entry was typically 15% from the one measured with infrared light and at worst 3 times it, in NaNO₂, and small entries were far rougher."}, "notes": ["The response has local fields but no excitons, and keeps r²SCAN's own gap, which is about 6.6 eV on its k-mesh, though a mesh can miss the band edges.", "d is half of χ⁽²⁾, in Voigt's notation with x, y and z along a, b and c. Symmetry, and Kleinman's at low frequency, gives the entries that aren't listed, and all change sign in the inverted crystal.", "A powder's d is Kurtz and Perry's root mean square over orientations, which ignores phase matching. The largest d is a size, without its sign.", "Miller's ratio is the powder's d over the cube of the mean linear susceptibility.", "The remaining notes are on the crystal's structure and ground state.", "The gap in r²SCAN is typically 20 to 30% too narrow, by our tests."], "values": {"powder_d_pm_per_V": 0.49, "largest_d_with_pump_and_harmonic_polarised_alike_pm_per_V": 0.84, "light_polarised_for_that_d": "along c", "d_pm_per_V": {"d33": 0.84, "d32": -0.56, "d31": -0.33}, "refractive_indices_for_light_polarised": {"along a": 1.697, "along b": 1.708, "along c": 1.704}, "miller_ratio_pm_per_V": 0.071}, "measured": ["Measured on BaBe2Si2O7 (barylite, orthorhombic): refractive index 1.7 (at 589 nm, single value)."], "structure": {"cell": {"a": 11.648, "b": 4.918, "c": 4.675}, "sites": [["Ba", "2a", 0, 0.2027, 0], ["Be", "4b", 0.2491, 0.8308, 0.007], ["Si", "4b", 0.1285, 0.675, 0.5209], ["O", "2a", 0, 0.7751, 0.4093], ["O", "4b", 0.133, 0.7302, 0.8603], ["O", "4b", 0.1394, 0.3553, 0.4522], ["O", "4b", 0.2231, 0.8663, 0.3579]], "relaxed_in": "r²SCAN", "starting_structure": "a measured one from the Crystallography Open Database"}, "ground_state": {"method": "r²SCAN", "program": "dft", "energy_above_hull_meV_per_atom": 0, "magnetic_order": "none"}, "run_times": {"this_property": ["r²SCAN DFPT Raman tensors and χ⁽²⁾ with their ground state (24 atoms, 32 k-points, further k-points of its own for the field's response): 40 s on 16 vCPUs (AMD EPYC)."]}}